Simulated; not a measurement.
{"formula": "Rb2Pt3S4", "space_group": "Fmmm", "property": "point defect", "of": {"defect": "P on S's site"}, "method": {"name": "HSE06 supercell at one k-point, with the atoms held where r²SCAN+rVV10 left them after a search in PBEsol, and corrected for its size", "program": "VASP 6.6.1, with our DFT code for the band gap and the permittivities, and pydefect 0.10.1 for the correction"}, "notes": ["Charges from +1 to −1 were calculated, in a supercell of 54 atoms whose images lie 10.9 Å apart. There, at one mean-value k-point, away from Γ, VASP relaxed nine defect structures with PBEsol, and then, with r²SCAN+rVV10, the best at each charge that the defect held. A relaxation stops, often at its first step in the second functional, once it is predicted to gain under 4 meV more in the first or 8 meV in the second, and that gain is counted. One that runs out of steps may have up to 50 meV left. The size correction (after Kumagai and Oba) uses a static permittivity of 6.9 to 10.1 by axis.", "Only the nearest neighbours are listed, so longer bonds may be left out.", "The remaining notes are on the crystal's structure and ground state.", "The gap in r²SCAN+rVV10 is typically 20 to 30% too narrow, by our tests."], "caution": "Some of these results are doubtful; see the notes after them.", "values": {"host_band_gap_eV": 2.37, "stable_charges": [1, 0, -1], "transition_levels": [{"charges": "+1/0", "above_valence_band_eV": 0.16, "below_conduction_band_eV": 2.2}, {"charges": "0/-1", "above_valence_band_eV": 0.78, "below_conduction_band_eV": 1.59}]}, "structure": {"cell": {"a": 6.344, "b": 10.894, "c": 12.715}, "sites": [["Rb", "8i", 0, 0, 0.3479], ["Pt", "4a", 0, 0, 0], ["Pt", "8e", 0.25, 0.25, 0], ["S", "16m", 0, 0.1671, 0.1172]], "relaxed_in": "r²SCAN+rVV10", "starting_structure": "a measured one from the Crystallography Open Database"}, "ground_state": {"method": "r²SCAN+rVV10", "program": "our DFT code", "energy_above_hull_meV_per_atom": 16, "magnetic_order": "none"}, "notes_on_the_results": {"notes": ["VASP then ran HSE06 on four of the defect's structures and on the perfect cell, with the atoms held. Those are the states that were stable in r²SCAN or might become so, and the hybrid hasn't tested any other charge. The valence-band top is the perfect cell's highest level, moved by r²SCAN's step from its k-point to the true top, and the gap of 2.4 eV is HSE06's by our DFT code. These values leave out spin–orbit coupling, which narrows the ground state's gap by 0.02 eV.", "As the Fermi level rises through the gap, the defect's charge goes from +1 to 0, then −1. (+1/0) lies 0.16 eV above the valence-band top and 2.20 eV below the conduction-band bottom. (0/−1) lies 0.78 eV above the valence-band top and 1.59 eV below the conduction-band bottom.", "Counting from the valence-band top, the study from r²SCAN+rVV10's energies, in the same gap, has (+1/0) at 0.40 eV; (0/−1) at 0.91 eV.", "At a charge of −1, it has 3 Pt at 2.32 Å, where S had 3 Pt at 2.36 Å. At a charge of 0, with one unpaired electron and 60% of the atoms' spin on three Pt, it has 3 Pt at 2.30 to 2.34 Å, where S had 3 Pt at 2.36 Å. At a charge of +1, it has 3 Pt at 2.29 to 2.35 Å, where S had 3 Pt at 2.36 Å.", "Another form of this crystal is 1 meV per atom lower, so this one may be unstable to a distortion that this supercell can't hold."], "on_the_method": {"known_error": "Only two deep acceptors' levels were checked, which were 0.06 and 0.13 eV deeper than measured."}}, "run_times": {"this_property": ["Our DFT code, r²SCAN single point, 2 runs (9 atoms): 6 s (45 k-points) and 10 s (180 k-points) on 4 vCPUs (AMD EPYC).", "Our DFT code, r²SCAN single point with band energies, 3 runs (9 atoms, 45 k-points): from 6 s (bands at 15 k-points) to 13 s (bands at 60 k-points) on 4 vCPUs (AMD EPYC), summing to 27 s.", "Our DFT code, HSE06 single point with band energies (9 atoms, 45 k-points, bands at 6 k-points): 73 s on 16 vCPUs (Intel Xeon).", "Our DFT code, r²SCAN single point with band energies (9 atoms, 5×5×5 k-mesh, bands at 4 k-points): 12 s on 4 vCPUs (Intel Xeon).", "Our DFT code, r²SCAN DFPT Γ-point phonons, permittivity and Born charges with their ground state (9 atoms, 105 k-points, further k-points of its own for the field's response): 27 s on 16 vCPUs (AMD EPYC).", "pydefect, finite-size charge corrections, 17 runs: 2 to 4 s each on 4 vCPUs (AMD EPYC), summing to 51 s.", "Its runs, timed or not, include those on the perfect crystal, and the semilocal search for the defect's structures."]}}